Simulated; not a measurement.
{"formula": "EuReO4", "space_group": "Cmcm", "property": "Mössbauer parameters", "of": {"nucleus": "151Eu"}, "method": {"name": "r²SCAN", "program": "dft", "known_error": "In our tests its isomer shifts missed 26 measured ones by 1.3 mm/s on average, of a range of 14."}, "notes": ["The parameters are for atoms at rest. Velocities are for the γ ray of 21.54 keV. The coupling is eQVzz, for the ground level's tabulated quadrupole moment Q of +903 mb (Stone, IAEA, INDC(NDS)-0833, 2021).", "The isomer shift is against EuF₃, from the density at the nucleus by a straight line that is fitted to the measured shifts of 26 sites. It spreads the shifts of Eu(II) about half as widely again as they are measured. For Eu(III) it has held only in oxides and a fluoride. Beside Cl and Br, r²SCAN left that ion partly divalent, and its shift 4 mm/s too low. We haven't compared this nucleus's calculated couplings with measured ones.", "Spin–orbit coupling is left out, which can move the gradients at and beside Eu and Re. In our tests it moved some heavy elements' by next to nothing, and Bi's in Bi₂Se₃ by over half.", "The gradients are those of the magnetic state, whose order, uneven filling of the orbitals or slight distortion can give a site a gradient or an asymmetry that the structure's symmetry forbids.", "In a metal, Eu that is really trivalent or of intermediate valence can come out too nearly divalent, with a shift that is several mm/s too low.", "The remaining notes are on the crystal's structure and ground state.", "r²SCAN puts Eu's filled 4f levels too high, which narrows the gap of a compound of divalent Eu or closes it, and its volume can be 5% too small. It also binds trivalent Eu too weakly, by about 0.6 eV for each Eu atom beyond its usual error, in our test against measurement.", "Without a U, r²SCAN can turn an insulating oxide or halide with moments into a metal.", "r²SCAN can choose the wrong magnetic order in a metal."], "caution": "The crystal's structure or ground state is in some doubt; see the notes after the results.", "structure": {"cell": {"a": 3.818, "b": 15.177, "c": 5.534}, "sites": [["Eu", "4c", 0, 0.3114, 0.25], ["Re", "4c", 0, 0.084, 0.25], ["O", "4a", 0, 0, 0], ["O", "4c", 0, 0.5863, 0.25], ["O", "8f", 0, 0.1783, 0.0117]], "relaxed_in": "r²SCAN", "starting_structure": "a guess, made by putting other elements into another crystal's structure, and relaxing or resizing it with learned potentials"}, "values": {"sites": {"Eu": {"isomer_shift_mm_per_s": -5.5, "quadrupole_coupling_mm_per_s": null}}}, "ground_state": {"method": "r²SCAN", "program": "dft", "energy_above_hull_meV_per_atom": 0, "magnetic_order": "antiferromagnetic", "kind_of_order_is_decided_in_this_method": false}, "notes_on_the_results": {"notes": ["At Eu the calculation gives a quadrupole coupling eQVzz of +26.88 mm/s, from Vzz = +21.4 along b and η = 0.51, with Vzz in 10²¹ V/m².", "No quadrupole coupling is given as a value, since the f shell isn't half full, and this calculation can't be relied on for which of its orbitals are filled.", "No hyperfine field is given, since in our tests at Eu and Gd its contact part was 3 to 8 times the whole measured field.", "The remaining notes are on the crystal's structure and ground state.", "Its Eu has a moment of about 6 μB, which marks it as trivalent, or nearly so. The real trivalent ion has no moment in its ground state, since its orbital moment, which is left out here, cancels its spin. r²SCAN also puts its one empty majority-spin 4f level at or just above the Fermi level, which closes any real gap or makes it far too narrow.", "The magnetic order is undecided, since the lowest states are too close to rank with confidence."]}, "run_times": {"this_property": ["r²SCAN single point with electric field gradients, 2 runs (24 atoms, spin-polarised): 60 s (576 k-points) and 63 s (280 k-points) on 16 vCPUs."]}}